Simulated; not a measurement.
{"formula": "SrLaAg2", "space_group": "Fm-3m", "property": "Bader charges", "method": {"name": "r²SCAN, with Bader's analysis of the density", "program": "our DFT code", "known_error": "In our tests on over 100 crystals, our DFT code's and VASP's mean charges of an element differed by 0.01 e in the median, and by about 0.3 e at most, in perchlorates, where our DFT code's match a calculation with all the electrons."}, "notes": ["A Bader charge is not an oxidation state: in a salt it's usually smaller, and in an alloy it also counts how the atoms share the space.", "Our own script averages the atoms' charges, and gives any maximum of the density on a bond between two like atoms of a non-metal or metalloid to those atoms.", "Electrons between the atoms, as in an electride, count as an atom's unless the density has a maximum there."], "caution": "The crystal's structure or ground state is in some doubt; see the notes after the results.", "values": {"mean_charges_e": {"Sr": 1.28, "La": 1.3, "Ag": -1.29}, "mean_basin_volumes_Å3": {"Sr": 20.0, "La": 26.3, "Ag": 33.3}}, "structure": {"cell": {"a": 7.673}, "sites": [["Sr", "4a", 0, 0, 0], ["La", "4b", 0.5, 0.5, 0.5], ["Ag", "8c", 0.25, 0.25, 0.25]], "relaxed_in": "r²SCAN", "starting_structure": "a calculated one from the Alexandria database"}, "ground_state": {"method": "r²SCAN", "program": "our DFT code", "energy_above_hull_meV_per_atom": 34, "magnetic_order": "none"}, "notes_on_the_results": {"notes": ["The remaining notes are on the crystal's structure and ground state.", "Another structure of this formula, one from Alexandria in space group P4/mmm, lies 13 meV per atom below the crystal."]}, "run_times": {"this_property": ["Our DFT code, r²SCAN single point with Bader charges (4 atoms, 12×12×12 k-mesh): 18 s on 4 vCPUs (Intel Xeon)."]}}